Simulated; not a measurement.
{"formula": "YPS", "space_group": "Pnma", "property": "point defect", "of": {"defect": "interstitial H"}, "method": {"name": "r²SCAN supercell at one k-point, searched from several starting structures in PBEsol, corrected for its size, and set against HSE06's band edges", "program": "VASP 6.6.1, with our DFT code for the band edges and the permittivity, and pydefect 0.10.1 for the correction", "known_error": "Hydrogen's levels were 0.07 eV from measured ones on average in eight semiconductors; formation energies were 0.5 eV off for Schottky and Frenkel pairs, nearly all in halides, and a like calculation of neutral oxygen vacancies was 0.8 eV off."}, "notes": ["Charges from +1 to −1 were calculated, in a supercell of 96 atoms whose images lie 10.8 Å apart. There, at one mean-value k-point, away from Γ, VASP relaxed 15 defect structures with PBEsol, and then, with r²SCAN, the best at each charge that the defect held. A relaxation stops, often at its first step in the second functional, once it is predicted to gain under 4 meV more in the first or 8 meV in the second, and that gain is counted. One that runs out of steps may have up to 50 meV left. The size correction (after Kumagai and Oba) uses a static permittivity of 15.5 to 19.5 by axis, from our DFT code's perturbation theory with r²SCAN. That functional gives this crystal a direct gap of only 0.55 eV, so the permittivity is a rough one, from a coarse k-mesh that avoids the points of high symmetry.", "H₂ is taken as no richer than at 1000 K and 1 bar, and all else is at 0 K. Steam and hydrogen's other gaseous compounds are counted only as solids at 0 K, so in a crystal that hydrogen reduces easily the true formation energy is higher.", "Only its likeliest places were calculated, so a lower one may have been missed. Only the nearest neighbours are listed, so longer bonds may be left out."], "values": {"host_band_gap_eV": 0.9, "stable_charges": [1, 0], "transition_levels": [{"charges": "+1/0", "above_valence_band_eV": 0.89, "below_conduction_band_eV": 0.02, "kind": "shallow donor"}], "formation_energy_with_fermi_level_at_valence_band_top_eV": {"+1": 0.67, "0": 1.55, "-1": 2.76}, "formation_energy_with_fermi_level_in_mid_gap_eV": 1.12, "growth_for_these_energies": {"favours_the_defect": "most", "chemical_potentials_from_elements_at_0_K_eV": {"H": -0.71}, "in_equilibrium_with": ["H₂ gas at 1000 K and 1 bar"]}}, "structure": {"cell": {"a": 5.378, "b": 5.335, "c": 16.744}, "sites": [["Y", "4c", 0.0124, 0.25, 0.147], ["Y", "4c", 0.4855, 0.25, 0.8619], ["P", "8d", 0.2043, 0.5386, 0.9972], ["S", "4c", 0.0089, 0.25, 0.3162], ["S", "4c", 0.4867, 0.25, 0.6888]], "relaxed_in": "r²SCAN", "starting_structure": "a calculated one from the Materials Project"}, "ground_state": {"method": "r²SCAN", "program": "our DFT code", "energy_above_hull_meV_per_atom": 0, "magnetic_order": "none"}, "notes_on_the_results": {"notes": ["Aligned by the mean electrostatic potential, HSE06's valence-band top lies 0.25 eV below r²SCAN's, and its conduction-band bottom 0.13 eV above r²SCAN's, whose gap is 0.52 eV with the supercell's settings. Unless it is said below, a deep level stays put while those edges move, so its depth changes by that edge's shift.", "The level (+1/0) is shallow: no deeper state of its electron was found by a search that began in PBEsol, and a hydrogen-like model with a calculated band mass of 0.34 free-electron masses binds it by roughly 0.015 eV. No negative state was found to be stable in the gap (though the crossing (+1/−1) lies only 0.15 eV inside the conduction band).", "At a charge of +1, it has 1 P at 1.45 Å.", "At a charge of −1 it or the atoms near it can rearrange, but the best such structure that was found misses being stable by 0.31 eV where it comes nearest: it has 2 P at 1.59 to 1.71 Å.", "The remaining notes are on the crystal's structure and ground state.", "At its size, the gap in r²SCAN is typically 20 to 40% too narrow, by our tests, and can be under half the real one."]}, "run_times": {"this_property": ["Our DFT code, r²SCAN single point (24 atoms, 18 k-points): 8 s on 4 vCPUs (AMD EPYC 9R45).", "Our DFT code, HSE06 single point with band energies (24 atoms, 36 k-points, bands at 3 k-points): 4.9 min on 32 vCPUs (Intel Xeon).", "Our DFT code, r²SCAN single point with band energies (24 atoms, 36 k-points, bands at 4 k-points): 21 s on 4 vCPUs (Intel Xeon).", "Our DFT code, r²SCAN DFPT permittivity and Born charges with their ground state (24 atoms, 18 k-points): 3.3 min on 16 vCPUs (Intel Xeon).", "Our DFT code, r²SCAN DFPT Γ-point phonons with their ground state (24 atoms, 18 k-points): 28 min on 16 vCPUs (Intel Xeon).", "pydefect, finite-size charge corrections, 23 runs: 2 to 6 s each on 4 vCPUs (AMD EPYC), summing to 66 s.", "Its runs, timed or not, include those on the perfect crystal, and any on an element, but not those behind its hull of competing phases."]}}